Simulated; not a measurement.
{"formula": "InAl3P4", "space_group": "P-43m", "property": "a dopant's or impurity's charge states, levels and formation energy", "of": {"defect": "Zr on In's site"}, "series": ["Guests on In's site in InAl3P4 (P-43m)", "Zr on In's site in different crystals"], "results": {"r²SCAN": {"method": {"name": "r²SCAN supercell at one k-point, searched from several starting structures in PBEsol, corrected for its size, and set against HSE06's band edges, with the energies of the states that are stable or nearly so from a larger supercell of 96 atoms", "program": "VASP 6.6.1 for the supercells and the alignment of the band edges, and our DFT code for the host's permittivities, gap in HSE06 and competing phases, with our own scripts for the search, the relaxations and the size correction", "known_error": "As it's run here, against 33 measured levels of 4d and 5d metals on a site (21 in Si or Ge), this method was 0.18 eV off on average, or 14% of the gap (35% at worst), and mostly too high, where guessing mid-gap is 26% off. Any that it didn't find in the gap (5) count as at its edge. That passed our mark. As it's run here, 16 levels of single donors were 0.12 eV from measured ones on average, or 39% of their mean depth. It gave no value for 4 more, which may be the harder ones. The tests of the method as it's run here weren't blind: the calculation, and our rules for which values count, were refined after results on those cases had been seen, though nothing was fitted to them. With earlier builds and no larger supercell, a blind test missed our pass mark on 20 donors, whose depths were 0.15 eV from measured ones on average (75% of the mean depth). Formation energies were checked only for 8 interstitial 3d metals in Si, and were 0.43 eV (16%) from measured ones on average, and mostly too low.", "formation_energies": "They are VASP's, all shifted by under 0.01 eV, which is our DFT code's difference from it on single points at a charge of +1, each with its own elements. That is because VASP's PAW files here are lighter."}, "values": {"host_band_gap_in_HSE06_eV": 2.4, "stable_charges": [1, 0], "further_charges_may_be_stable": true, "transition_levels": [{"charges": "+1/0", "rests_on": "the carrier's orbital in the distorted cell without it, which avoids self-interaction", "above_valence_band_eV": 1.65, "below_conduction_band_eV": 0.76, "kind": "electron localised at the defect"}], "formation_energy_with_fermi_level_at_valence_band_top_eV": {"+1": 0.98, "0": 2.63, "-1": 5.24}, "formation_energy_with_fermi_level_in_mid_gap_eV": 2.18, "growth_for_these_energies": {"favours_the_defect": "most", "chemical_potentials_from_elements_at_0_K_eV": {"Zr": -2.37, "In": 0.0}, "in_equilibrium_with": ["the phases into which the crystal would decompose, in its place", "solid InP from the Materials Project", "solid ZrP from the Materials Project"]}, "unpaired_electrons": {"+1": 0, "0": 1}, "capture_of_a_carrier": {"charge_before": 0, "captures": "hole", "zero_phonon_line_eV": 1.65, "relaxation_energy_eV": 0.13, "mean_phonon_energy_meV": null, "huang_rhys_factor": null, "classical_barrier_to_nonradiative_capture_eV": null, "emission_peak_if_radiative_eV": 1.52, "emission_width_at_300_K_eV": 0.19}}, "bader_charges": {"method": "Bader's partition of r²SCAN's density in our DFT code, on VASP's structures and spins, in units of e. They are usually much smaller than formal charges.", "by_the_cell's_charge": {"+1": {"guest": 1.9, "atom_that_it_replaces": 0.95, "nearest_neighbours": [{"element": "P", "count": 4, "mean_charge": -1.96, "in_the_perfect_crystal": -1.89}]}}}, "second_code": {"method": "Our DFT code repeated the stable states in r²SCAN as single points on VASP's structures and spins, with its own PAW files and its own energies of the elements. It then searched each for a lower electronic state, with the spin free and the atoms held. The structures, the band edges, any change in a larger supercell and any hydrogen-like estimate are taken from the first calculation, so those aren't checked. For a localised carrier only the closed shell at its structure was repeated, since its energy is taken from that.", "levels_above_valence_band": {"(+1/0)": {"VASP_eV": 1.65, "dft_eV": 1.65, "difference_as_percent_of_the_gap": 0.2}}, "formation_energy_from_the_elements_in_mid_gap": {"VASP_eV": -0.18, "dft_eV": -0.18, "difference_as_percent": -1.6}, "search_by_charge": {"+1": "It found no state more than 0.05 eV lower."}}}, "HSE06": {"method": {"name": "HSE06 supercell at one k-point, with the atoms relaxed from where r²SCAN left them after a search in PBEsol, and corrected for its size, with r²SCAN's changes of energy in a larger supercell of 96 atoms", "program": "Our DFT code, after the semilocal runs in VASP 6.6.1, with our own scripts for the search, the relaxations and the size correction", "known_error": "As it's run here, against 33 measured levels of 4d and 5d metals on a site (21 in Si or Ge), this method was 0.12 eV off on average, or 10% of the gap (32% at worst), and mostly too high, where guessing mid-gap is 26% off. Any that it didn't find in the gap (6) count as at its edge. That passed our mark. As it's run here, 19 levels of single donors were 0.10 eV from measured ones on average, or 32% of their mean depth. It gave no value for 1 more, which may be the harder ones. The tests of the method as it's run here weren't blind: the calculation, and our rules for which values count, were refined after results on those cases had been seen, though nothing was fitted to them. With an earlier build of VASP, no larger supercell and the atoms held, a blind test missed our pass mark on 20 donors, whose depths were 0.13 eV from measured ones on average (59% of the mean depth)."}, "values": {"host_band_gap_eV": 2.4, "stable_charges": [1, 0], "further_charges_may_be_stable": true, "transition_levels": [{"charges": "+1/0", "above_valence_band_eV": 1.71, "below_conduction_band_eV": 0.7}], "capture_of_a_carrier": {"charge_before": 0, "captures": "hole", "zero_phonon_line_eV": 1.71, "relaxation_energy_eV": 0.15, "mean_phonon_energy_meV": 44, "huang_rhys_factor": 3.3, "classical_barrier_to_nonradiative_capture_eV": 4.09, "emission_peak_if_radiative_eV": 1.56, "emission_width_at_300_K_eV": 0.23}}}, "DD-RSH-CAM": {"method": {"name": "DD-RSH-CAM supercell at one k-point, with the atoms relaxed from where r²SCAN left them after a search in PBEsol, and corrected for its size, with r²SCAN's changes of energy in a larger supercell of 96 atoms", "program": "Our DFT code, after the semilocal runs in VASP 6.6.1, with our own scripts for the search, the relaxations and the size correction", "known_error": "As it's run here, against 31 measured levels of 4d and 5d metals on a site (21 in Si or Ge), this method was 0.17 eV off on average, or 13% of the gap (32% at worst), and mostly too high, where guessing mid-gap is 25% off. Any that it didn't find in the gap (6) count as at its edge. That passed our mark. It gave no value for 2 more. As it's run here, 20 levels of single donors were 0.15 eV from measured ones on average, or 50% of their mean depth, and mostly too deep. The tests of the method as it's run here weren't blind: the calculation, and our rules for which values count, were refined after results on those cases had been seen, though nothing was fitted to them. With an earlier build of VASP, no larger supercell and the atoms held, a blind test missed our pass mark on 17 donors, whose depths were 0.19 eV from measured ones on average (79% of the mean depth)."}, "values": {"host_band_gap_eV": 2.55, "stable_charges": [1, 0], "further_charges_may_be_stable": true, "transition_levels": [{"charges": "+1/0", "above_valence_band_eV": 1.8, "below_conduction_band_eV": 0.75}], "capture_of_a_carrier": {"charge_before": 0, "captures": "hole", "zero_phonon_line_eV": 1.8, "relaxation_energy_eV": 0.14, "mean_phonon_energy_meV": 45, "huang_rhys_factor": 3.2, "classical_barrier_to_nonradiative_capture_eV": 4.81, "emission_peak_if_radiative_eV": 1.66, "emission_width_at_300_K_eV": 0.23}}}}, "agreement": "The functionals r²SCAN, HSE06 and DD-RSH-CAM agree that this defect can turn positive (a donor level), and that it is stable at a charge of +1 and 0. A level counts here however deep it is, and needn't dope the crystal. Further charges may be stable in each. The one level that can be compared is (+1/0): r²SCAN, HSE06 and DD-RSH-CAM put it 69%, 71% and 71% of the way up their gaps, and differ by 2% of the gap. These results aren't independent: the hybrids start from r²SCAN's structures and spins, or from each other's, and try no other charge, and r²SCAN takes HSE06's band edges.", "formation_energy_from_the_elements_in_mid_gap": {"about": "The guest comes from its element at 0 K, and any atom that it replaces returns to its own, so no compound limits their chemical potentials. The Fermi level is in the middle of HSE06's gap, and each method has its own lowest charge there. The elements have r²SCAN's structures and magnetic orders in each method, but for weak moments and moves worth under 0.05 eV, and any change that r²SCAN found in a larger supercell is added in each. Unless it's noted otherwise, the r²SCAN and rev-vdW-DF2 values are VASP's, shifted by our DFT code's difference from it on single points in r²SCAN. The HSE06 value comes from the same code and supercells as its levels, with no dispersion forces. The rev-vdW-DF2 value comes from single points in VASP on r²SCAN's structures and spins, at each charge within 0.5 eV of the lowest in r²SCAN. HSE06's and rev-vdW-DF2's formation energies haven't been checked against measurements. HSE06's value rests on elemental Zr, and a hybrid is poorly suited to a metal with partly filled d bands.", "r²SCAN": {"program": "VASP, shifted towards our DFT code", "charge": 1, "energy_eV": -0.18}, "HSE06": {"program": "our DFT code", "charge": 1, "energy_eV": -0.15, "by_charge_with_fermi_level_at_valence_band_top_eV": {"+1": -1.35, "0": 0.36}}, "rev-vdW-DF2": {"program": "VASP, shifted towards our DFT code", "charge": 1, "energy_eV": -0.09}, "agreement": {"on_the_sign": "too near zero to tell", "spread_eV": 0.09, "spread_as_percent_of_the_mean_size": 64}}, "explaining_quantities": {"about": "These are for the first supercell, and the charges that came out stable, except those whose energy is only an estimate. Each functional relaxes from the last one's structure, and stops once it's predicted to gain under 8 meV more (16 in r²SCAN, after its first step), so distances may be a few hundredths of an Å off its own minimum, or still the last one's. One k-point can split bonds that should be equal, by as much as 6% for a soft centre in a narrow gap, and so a splitting of that size doesn't show a real distortion. A guest's move off its site may be false too. Orbitals are Kohn–Sham ones at the supercell's one k-point, which misses the band edges, and count from that functional's own valence-band top with no correction for the cell's charge, so they aren't transition levels. The nearest atoms needn't all be bonded.", "host_band_edges_on_r²SCAN's_structure_with_the_mean_potentials_aligned": {"r²SCAN": {"valence_band_top_eV": 0.0, "conduction_band_bottom_eV": 2.06}, "HSE06": {"valence_band_top_eV": -0.28, "conduction_band_bottom_eV": 2.12}}, "host_static_permittivity_in_r²SCAN_principal_values": [10.2, 10.2, 10.2], "r²SCAN": {"moments_and_shares": "within VASP's atomic spheres", "nearest_atoms_of_the_replaced_atom_Å": {"P": [2.52, 2.52, 2.52, 2.52]}, "by_charge": {"+1": {"nearest_atoms_Å": {"P": [2.54, 2.54, 2.54, 2.54]}, "guest_off_its_site_Å": 0.01, "largest_move_of_a_host_atom_Å": 0.05, "the_cell's_moment_μB": 0, "highest_filled_orbital": {"eV": -0.51, "percent_on_the_guest": 1}, "lowest_empty_orbital": {"eV": 1.73, "percent_on_the_guest": 81}}, "0": {"nearest_atoms_Å": {"P": [2.54, 2.54, 2.54, 2.54]}, "guest_off_its_site_Å": 0.01, "largest_move_of_a_host_atom_Å": 0.03, "percent_of_the_trapped_carrier_on_the_guest": 83}}}, "HSE06": {"moments_and_shares": "Hirshfeld's and Voronoi's, in our DFT code", "nearest_atoms_of_the_replaced_atom_Å": {"P": [2.52, 2.52, 2.52, 2.52]}, "by_charge": {"+1": {"nearest_atoms_Å": {"P": [2.52, 2.52, 2.52, 2.52]}, "guest_off_its_site_Å": 0.02, "largest_move_of_a_host_atom_Å": 0.04, "the_cell's_moment_μB": 0, "highest_filled_orbital": {"eV": -0.55, "percent_on_the_guest": 1}, "lowest_empty_orbital": {"eV": 2.23, "percent_on_the_guest": 52}}, "0": {"nearest_atoms_Å": {"P": [2.53, 2.53, 2.53, 2.53]}, "guest_off_its_site_Å": 0.01, "largest_move_of_a_host_atom_Å": 0.04, "the_cell's_moment_μB": 1, "moment_on_the_guest_μB": 0.66, "highest_filled_orbital": {"eV": 1.54, "percent_on_the_guest": 57}, "lowest_empty_orbital": {"eV": 2.65, "percent_on_the_guest": 20}}}}, "DD-RSH-CAM": {"moments_and_shares": "Hirshfeld's and Voronoi's, in our DFT code", "nearest_atoms_of_the_replaced_atom_Å": {"P": [2.52, 2.52, 2.52, 2.52]}, "by_charge": {"+1": {"nearest_atoms_Å": {"P": [2.51, 2.51, 2.52, 2.52]}, "guest_off_its_site_Å": 0.02, "largest_move_of_a_host_atom_Å": 0.04, "the_cell's_moment_μB": 0, "highest_filled_orbital": {"eV": -0.54, "percent_on_the_guest": 0}, "lowest_empty_orbital": {"eV": 2.43, "percent_on_the_guest": 50}}, "0": {"no_atom_moved_in_this_functional": true, "nearest_atoms_Å": {"P": [2.54, 2.54, 2.54, 2.54]}, "guest_off_its_site_Å": 0.01, "largest_move_of_a_host_atom_Å": 0.03, "the_cell's_moment_μB": 1, "moment_on_the_guest_μB": 0.67, "highest_filled_orbital": {"eV": 1.5, "percent_on_the_guest": 57}, "lowest_empty_orbital": {"eV": 2.82, "percent_on_the_guest": 18}}}}}, "structure": {"host": {"relaxed_in": "r²SCAN", "relaxed_by": "our DFT code", "cell": {"a": 5.579}, "sites": [["In", "1a", 0, 0, 0], ["Al", "3c", 0, 0.5, 0.5], ["P", "4e", 0.261, 0.261, 0.261]], "starting_structure": "an ordered model of a disordered alloy, made by putting other elements into a structure from the Materials Project or the Crystallography Open Database and relaxing it with the learned potential PET-OMat"}, "defect_in_r²SCAN": {"supercell_vectors_Å": [[-5.579, -5.579, 5.579], [-5.579, 5.579, 5.579], [-5.579, 0.0, -11.159]], "the_16_nearest_atoms_from_the_guest_by_charge_Å": {"+1": [["P", 1.47, 1.46, 1.46], ["P", -1.46, 1.46, -1.48], ["P", -1.46, -1.48, 1.46], ["P", 1.46, -1.47, -1.47], ["Al", -2.8, 0.02, 2.81], ["Al", -0.02, 2.81, 2.81], ["Al", -2.81, 2.8, 0.01], ["Al", 0.04, -2.82, 2.8], ["Al", -2.8, -2.82, -0.04], ["Al", 2.82, -0.03, 2.8], ["Al", 2.81, -2.82, 0.03], ["Al", 2.81, 0.02, -2.82], ["Al", -0.03, -2.81, -2.81], ["Al", 0.02, 2.8, -2.82], ["Al", -2.81, -0.03, -2.82], ["Al", 2.82, 2.81, -0.03]], "0": [["P", -1.47, 1.48, -1.45], ["P", 1.47, 1.48, 1.44], ["P", -1.46, -1.49, 1.45], ["P", 1.46, -1.49, -1.45], ["Al", -2.78, -0.01, 2.79], ["Al", -2.78, -0.01, -2.78], ["Al", 2.79, -0.01, -2.78], ["Al", 2.79, -0.01, 2.78], ["Al", 0.01, 2.79, 2.79], ["Al", 0.0, 2.79, -2.8], ["Al", 0.0, -2.81, -2.79], ["Al", 0.01, -2.81, 2.79], ["Al", -2.81, 2.81, 0.0], ["Al", -2.8, -2.82, 0.01], ["Al", 2.82, 2.81, -0.01], ["Al", 2.81, -2.82, 0.0]]}}}, "notes": {"on all the methods": ["Charges from +1 to −3 were calculated, in a supercell of 48 atoms whose images lie 9.7 Å apart. There, at one mean-value k-point, away from Γ, VASP relaxed 32 defect structures with PBEsol, and then, with r²SCAN, the best at each charge that the defect held. A relaxation stops, often at its first step in the second functional, once it is predicted to gain under 4 meV more in the first or 8 meV in the second (16 after its first step), and that gain is counted. One that runs out of steps may have up to 50 meV left. The size correction (after Kumagai and Oba) uses a static permittivity of 10.2. Of the structures in PBEsol, 12 began from random distortions, at charges of +1, 0 and −1. Where PBEsol left other forms near the best there, the lowest few were relaxed in r²SCAN too. That stage found no clearly lower state that is counted.", "Only the nearest neighbours are listed, so longer bonds may be left out.", "Every value leaves out spin–orbit coupling, which in r²SCAN narrows the host's gap by 0.04 eV (2%).", "The host was relaxed with its symmetry kept. On a coarser k-mesh that both codes took, VASP's gap with the supercell's PAW files differs from our DFT code's in HSE06 by +0.001 eV (+0.1%), and in DD-RSH-CAM by +0.004 eV (+0.1%).", "DD-RSH-CAM's share of exact exchange comes from the electronic permittivity in r²SCAN, and wasn't made self-consistent. Fitted to the screening in the random-phase approximation on r²SCAN's bands, its inverse range is 1.23 Å⁻¹.", "The search can still miss a lower structure. In 91 settled defects of a random sample, twelve further random starting structures at each charge that they held lowered the least energy at some Fermi level by over 0.1 eV in 11, in r²SCAN's first supercell. The median of those falls was 0.4 eV (17% of the gap), and the largest 1.9 eV. Counting unstable charges too, 27 of 424 states fell by over 0.1 eV. This record's values include no such further random structures.", "To scale any error here, 0.1 eV is 4.2% of this crystal's gap in HSE06. The tests and other runs of ours that the methods' notes cite mostly used earlier builds of the programs."], "on r²SCAN": ["Aligned by the mean electrostatic potential, HSE06's valence-band top lies 0.28 eV below r²SCAN's, and its conduction-band bottom 0.06 eV above r²SCAN's, whose gap is 2.06 eV with the supercell's settings. Unless it is said below, a deep level stays put while those edges move, so its depth changes by that edge's shift.", "With r²SCAN, VASP also relaxed the states that are stable or nearly so in a larger supercell, of 96 atoms whose images lie 13.7 Å apart, and corrected them likewise. That changed their energies by −0.01 eV at +1, −0.01 eV at 0, −0.01 eV at 0 with the electron trapped and −0.09 eV at −1. The results include those changes, while the structures and the relaxation that follows a capture are the first cell's. Any other charge takes the change of the nearest one that was repeated without a trapped carrier. Counting from the valence-band top, the first cell alone gave (+1/0) at 1.65 eV.", "At the level (+1/0) the electron is localised on a single Zr (one with 4 P neighbours). Its energy is taken from the orbital that it fills, in the distorted cell with that orbital empty, since r²SCAN would spread it out, and moves with the conduction-band bottom from r²SCAN to HSE06. It isn't known whether the defect can turn negative, since no starting structure put a second electron into the first one's distortion.", "At a charge of +1, it has 4 P at 2.54 Å, where In had 4 P at 2.52 Å. At a charge of 0 the defect has the localised electron. 83% of its orbital is on one Zr. The Zr's 4 bonds to P, of 2.54 Å, hardly change.", "These energies put the crystal 12 meV per atom above its competing phases of other formulas, which is within the functional's error, so it is taken as level with them, which narrows the chemical potentials' range or fixes them.", "At a charge of 0 the defect can capture a hole from the valence-band top, which frees 1.65 eV. The atoms then move, by 0.9 amu^½ Å in mass-weighted distance, and give 0.13 eV to phonons, so the emission peaks at 1.52 eV. Of that relaxation, 0.06 eV is the correction for the cell's size, mostly for the ions' polarisation beyond it. The motion and its forces are only those within the cell. They relax too little within the cell for the phonons' energy to be told from noise, but by a classical estimate the band is 0.19 eV wide at half its height at 300 K. As it came, that energy is 45 meV, for a Huang–Rhys factor of 2.9, which is only for information. The two states' parabolas cross 4.4 eV up, which is the classical barrier to capture without light. Any error in HSE06's gap passes into these energies. This isn't the light of a transition within Zr's own d or f shells, which wasn't calculated. With so little relaxation the barrier can't be told from noise either. In our tests of an earlier version of this method in GaN, emission peaks were 0.15 to 0.9 eV too low, or 4 to 26% of its gap.", "Where Zr has a partly filled d or f shell, its levels are less sure, since r²SCAN misplaces such a shell.", "With the Fermi level at the valence-band top, the formation energy is 11.76 eV at a charge of −3. By these runs that charge is never stable, and in a larger cell the defect may not keep it.", "HSE06 often makes so wide a gap too narrow, by a few tenths of an eV or, in the widest, by over 2 eV, so levels may lie further from one edge or both than is given, and one just inside the true gap may be missed. The edges' error also passes into the formation energies of charged states, and of those with a shallow or localised carrier.", "The chemical potentials rest on energies at 0 K in r²SCAN, by our DFT code, of the elements, the host and any competing phases, each relaxed within its symmetry and searched for lower magnetic states in small cells. Those phases were picked from lists of known and predicted crystals by earlier calculations and learned potentials' estimates, so one may have been missed. Unmeasured cells that seem to be only the host with a little of the guest weren't counted.", "The formation energy depends only on the difference between the two chemical potentials, and other pairs may give the same."], "on HSE06": ["Our DFT code then relaxed the perfect cell and six of the defect's structures in HSE06, on the same lattice. The perfect cell's atoms moved by up to 0.01 Å, which gained 0.00 eV, and the defect's structures were given the same moves beforehand. The valence-band top and the gap of 2.40 eV are HSE06's by our DFT code for the crystal's own cell, whose atoms were relaxed likewise, but on a k-mesh and with its symmetry kept. That hardly changed the gap.", "At each structure's end our DFT code searched for a lower electronic state, with the net spin free. The atoms were held in that search, so it can miss a state that is lower only once they have moved. At a charge of −3 it found a state 0.08 eV lower, with a net moment of 0.0 μB, which isn't counted, since a carrier is in a band or a wide orbital there, which gains too much by exchange with itself in so small a cell.", "With r²SCAN, VASP also relaxed the states that are stable or nearly so in a larger supercell, of 96 atoms whose images lie 13.7 Å apart, and corrected them likewise. That changed their energies by −0.01 eV at +1, −0.01 eV at 0 and −0.09 eV at −1. HSE06 wasn't run in that cell, and its energies at those charges are given the same changes. Any other charge takes the change of the nearest one that was repeated without a trapped carrier. Where its own electron is spread and not trapped, that state takes the change of the one without it.", "As the Fermi level rises through the gap, the defect's charge goes from +1 to 0. (+1/0) lies 1.71 eV above the valence-band top and 0.70 eV below the conduction-band bottom. No negative state was found to be stable in the gap (but no starting structure put a second electron into the first one's distortion).", "Counting from the valence-band top, the study from r²SCAN's energies, in the same gap, has (+1/0) at 1.65 eV. That study's energy at a charge of 0 isn't plain r²SCAN's, whose self-interaction tends to spread a carrier. The trapped electron's energy is taken from its orbital, as calculated in the same structure without that carrier.", "At a charge of +1, it has 4 P at 2.52 Å, where In had 4 P at 2.52 Å. At a charge of 0, with one unpaired electron and 66% of the atoms' spin on one Zr, it has 4 P at 2.53 Å, where In had 4 P at 2.52 Å.", "The defect's own relaxation in HSE06 gained 0.01 eV at +1, 0.01 eV at 0, 0.00 eV at −1 and 0.02 eV at −3. With self-interaction taken out, the study in r²SCAN traps an electron 0.76 eV from the conduction-band bottom, at a charge of 0. Methods can differ by half an eV or more on such a carrier, even on one structure.", "At a charge of 0 the defect can capture a hole from the valence-band top, which frees 1.71 eV. The atoms then move, by 1.0 amu^½ Å in mass-weighted distance, and give 0.15 eV to phonons, so the emission peaks at 1.56 eV. Of that relaxation, 0.06 eV is the correction for the cell's size, mostly for the ions' polarisation beyond it. The motion and its forces are only those within the cell. By the forces that set off that motion, the phonons' mean energy is 44 meV, and so the Huang–Rhys factor is 3.3. That makes the band 0.19 eV wide at half its height in the cold, and 0.23 eV at 300 K. The two states' parabolas cross 4.1 eV up, which is the classical barrier to capture without light. Any error in HSE06's gap passes into these energies. Stiff modes rule the phonons' mean energy, so the Huang–Rhys factor is a lower bound. This isn't the light of a transition within Zr's own d or f shells, which wasn't calculated. This hybrid's light, as it's calculated here, wasn't checked against measurement.", "Where Zr has a partly filled d or f shell, its levels are less sure, since its starting structures and spins come from semilocal functionals, and a hybrid too can misplace such a shell.", "These further numbers aren't settled. A state at a charge of −2 isn't counted, since a carrier is held only weakly or loosely, and a distortion that wasn't calculated might trap it. If it is counted, then by HSE06's own states, at +1, 0, −1, −2 and −3, the uncounted state at a charge of −2 misses being stable by 0.70 eV. The energy of so spread an electron depends on the cell. At its one k-point, the perfect crystal's lowest empty level lies 0.42 eV above the conduction-band bottom, and the electron gains up to 0.13 eV by exchange with itself.", "HSE06 often makes so wide a gap too narrow, by a few tenths of an eV or, in the widest, by over 2 eV, so levels may lie further from one edge or both than is given, and one just inside the true gap may be missed."], "on DD-RSH-CAM": ["Our DFT code then relaxed the perfect cell and six of the defect's structures in DD-RSH-CAM, on the same lattice. The perfect cell's atoms hardly moved. The valence-band top and the gap of 2.55 eV are DD-RSH-CAM's by our DFT code for the crystal's own cell, whose atoms were relaxed likewise, but on a k-mesh and with its symmetry kept. That hardly changed the gap. DD-RSH-CAM's share of exact exchange falls from 100% at short range to 13% at long range, which is the inverse of the crystal's electronic permittivity, and is half way between at 0.4 Å.", "At each structure's end our DFT code searched for a lower electronic state, with the net spin free. The atoms were held in that search, so it can miss a state that is lower only once they have moved. At a charge of −3 it found a state 0.07 eV lower, with a net moment of 0.0 μB, which isn't counted, since a carrier is in a band or a wide orbital there, which gains too much by exchange with itself in so small a cell.", "With r²SCAN, VASP also relaxed the states that are stable or nearly so in a larger supercell, of 96 atoms whose images lie 13.7 Å apart, and corrected them likewise. That changed their energies by −0.01 eV at +1, −0.01 eV at 0 and −0.09 eV at −1. DD-RSH-CAM wasn't run in that cell, and its energies at those charges are given the same changes. Any other charge takes the change of the nearest one that was repeated without a trapped carrier. Where its own electron is spread and not trapped, that state takes the change of the one without it.", "As the Fermi level rises through the gap, the defect's charge goes from +1 to 0. (+1/0) lies 1.80 eV above the valence-band top and 0.75 eV below the conduction-band bottom. No negative state was found to be stable in the gap (but no starting structure put a second electron into the first one's distortion).", "Counting from the valence-band top, the study from r²SCAN's energies, in HSE06's gap of 2.4 eV, has (+1/0) at 1.65 eV. That puts (+1/0) 0.76 eV below HSE06's conduction-band bottom. That study's energy at a charge of 0 isn't plain r²SCAN's, whose self-interaction tends to spread a carrier. The trapped electron's energy is taken from its orbital, as calculated in the same structure without that carrier.", "At a charge of +1, it has 4 P at 2.52 Å, where In had 4 P at 2.52 Å. At a charge of 0, with one unpaired electron and 66% of the atoms' spin on one Zr, it has 4 P at 2.54 Å, where In had 4 P at 2.52 Å.", "The defect's own relaxation in DD-RSH-CAM gained 0.02 eV at +1, 0.00 eV at 0, 0.01 eV at −1 and 0.02 eV at −3. With self-interaction taken out, the study in r²SCAN traps an electron 0.76 eV from the conduction-band bottom, at a charge of 0. Methods can differ by half an eV or more on such a carrier, even on one structure.", "At a charge of 0 the defect can capture a hole from the valence-band top, which frees 1.80 eV. The atoms then move, by 1.0 amu^½ Å in mass-weighted distance, and give 0.14 eV to phonons, so the emission peaks at 1.66 eV. Of that relaxation, 0.06 eV is the correction for the cell's size, mostly for the ions' polarisation beyond it. The motion and its forces are only those within the cell. By the forces that set off that motion, the phonons' mean energy is 45 meV, and so the Huang–Rhys factor is 3.2. That makes the band 0.19 eV wide at half its height in the cold, and 0.23 eV at 300 K. The two states' parabolas cross 4.8 eV up, which is the classical barrier to capture without light. Any error in DD-RSH-CAM's gap passes into these energies. Stiff modes rule the phonons' mean energy, so the Huang–Rhys factor is a lower bound. This isn't the light of a transition within Zr's own d or f shells, which wasn't calculated. This hybrid's light, as it's calculated here, wasn't checked against measurement.", "Where Zr has a partly filled d or f shell, its levels are less sure, since its starting structures and spins come from semilocal functionals, and a hybrid too can misplace such a shell.", "These further numbers aren't settled. A state at a charge of −2 isn't counted, since a carrier is held only weakly or loosely, and a distortion that wasn't calculated might trap it. If it is counted, then by DD-RSH-CAM's own states, at +1, 0, −1, −2 and −3, the uncounted state at a charge of −2 misses being stable by 0.52 eV. The energy of so spread an electron depends on the cell. At its one k-point, the perfect crystal's lowest empty level lies 0.43 eV above the conduction-band bottom, and the electron gains up to 0.23 eV by exchange with itself."]}, "run_times": ["HSE06 single point, with a search for lower states, in our DFT code, 2 runs (48 atoms): 54 to 82 s each on 8 vCPUs (AMD EPYC, Intel Xeon).", "HSE06 relaxation, with a search for lower states, in our DFT code, 7 runs (48 atoms): 34 to 855 s each on 8 vCPUs (AMD EPYC, Intel Xeon).", "HSE06 band edges of the host in our DFT code, 2 runs (8 atoms): 5 to 9 s each on 16 vCPUs (AMD EPYC).", "HSE06 relaxation of the host's own cell in our DFT code (8 atoms): 13 s on 8 vCPUs (AMD EPYC).", "DD-RSH-CAM single point, with a search for lower states, in our DFT code, 2 runs (48 atoms): 43 to 67 s each on 8 vCPUs (AMD EPYC, Intel Xeon).", "DD-RSH-CAM relaxation, with a search for lower states, in our DFT code, 7 runs (48 atoms): 33 to 991 s each on 8 vCPUs (AMD EPYC, Intel Xeon).", "DD-RSH-CAM band edges of the host in our DFT code, 2 runs (8 atoms): 6 to 10 s each on 16 vCPUs (AMD EPYC).", "DD-RSH-CAM relaxation of the host's own cell in our DFT code (8 atoms): 36 s on 8 vCPUs (Intel Xeon).", "HSE06 single point of a reference in our DFT code, 2 runs (1 to 2 atoms): 15 to 18 s each on 8 vCPUs (AMD EPYC).", "r²SCAN single point, with a search for lower states, in our DFT code, 3 runs (48 atoms): 22 to 30 s each on 8 vCPUs (AMD EPYC, Intel Xeon).", "r²SCAN single point of a reference in our DFT code, 2 runs (1 to 2 atoms): 4 to 13 s each on 8 vCPUs (AMD EPYC, Intel Xeon)."]}